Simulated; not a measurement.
{"formula": "SrPt3Ag2", "space_group": "P6/mmm", "property": "Bader charges", "method": {"name": "r²SCAN, with Bader's analysis of the density", "program": "our DFT code", "known_error": "In our tests on over 100 crystals, our DFT code's and VASP's mean charges of an element differed by 0.01 e in the median, and by about 0.3 e at most, in perchlorates, where our DFT code's match a calculation with all the electrons."}, "notes": ["A Bader charge is not an oxidation state: in a salt it's usually smaller, and in an alloy it also counts how the atoms share the space.", "Our own script averages the atoms' charges, and gives any maximum of the density on a bond between two like atoms of a non-metal or metalloid to those atoms.", "Electrons between the atoms, as in an electride, count as an atom's unless the density has a maximum there.", "The values leave out spin–orbit coupling."], "structure": {"cell": {"a": 5.471, "c": 4.516}, "sites": [["Sr", "1a", 0, 0, 0], ["Pt", "3g", 0.5, 0, 0.5], ["Ag", "2c", "1/3", "2/3", 0]], "relaxed_in": "r²SCAN", "starting_structure": "a calculated one from the Open Quantum Materials Database"}, "values": {"mean_charges_e": {"Sr": 1.49, "Pt": -0.52, "Ag": 0.03}, "mean_basin_volumes_Å3": {"Sr": 17.9, "Pt": 21.7, "Ag": 17.1}}, "ground_state": {"method": "r²SCAN", "program": "our DFT code", "energy_above_hull_meV_per_atom": 54, "magnetic_order": "none"}, "run_times": {"this_property": ["Our DFT code, r²SCAN single point with Bader charges (6 atoms, 891 k-points): 14 s on 4 vCPUs (AMD EPYC)."]}}